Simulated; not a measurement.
{"formula": "La2MgAlN", "space_group": "P4/mmm", "property": "relaxed structure and formation energy", "method": {"name": "r²SCAN", "program": "dft", "known_error": "On compounds other than oxides and halides in our tests, it missed measured formation enthalpies by 0.06 eV per atom and volumes by 1.6% on average. Its competing phases and elements may have used any of our builds. Put on one zero, their energies agreed within 0.13 meV per atom in nine of ten, but about one magnetic run in fifty ended in another state."}, "notes": ["A learned potential took the relaxation's first steps, and DFT finished it. No distortion of lower symmetry was looked for, except any that an order of spins or orbitals brings, so the crystal may be unstable against one.", "The hull is built from a list of measured and predicted phases of these elements, in the same method. Most of those were relaxed by a learned potential and then loosely by DFT, which in a few left the potential's cell as it was.", "The states at the Fermi level are averaged over about 0.1 eV.", "The formation energy is relative to double hcp La, hcp Mg, fcc Al and N₂ molecules.", "Our list of phases has no other structure of this formula, so none was compared."], "structure": {"cell": {"a": 5.149, "c": 4.388}, "sites": [["La", "2e", 0, 0.5, 0.5], ["Mg", "1a", 0, 0, 0], ["Al", "1c", 0.5, 0.5, 0], ["N", "1b", 0, 0, 0.5]], "relaxed_in": "r²SCAN", "before_relaxation": {"source": "a calculated one from the Alexandria database", "space_group": "P4/mmm", "cell": {"a": 5.141, "c": 4.396}, "sites": [["La", "2e", 0, 0.5, 0.5], ["Mg", "1a", 0, 0, 0], ["Al", "1c", 0.5, 0.5, 0], ["N", "1b", 0, 0, 0.5]]}}, "values": {"formation_energy_eV_per_atom": -0.737, "energy_above_hull_meV_per_atom": 92, "cohesive_energy_eV_per_atom": 4.33, "band_gap_eV": 0.0, "states_at_fermi_level_per_eV_per_atom": 0.26, "unenhanced_sommerfeld_coefficient_mJ_per_K2_per_mol_of_atoms": 0.61, "density_g_per_cm3": 4.9, "volume_Å3_per_atom": 23.27, "magnetic_order": "none", "dimensions_of_bonding": 3, "is_polar": false, "nearest_neighbours_Å": {"Mg–N": 2.19, "La–N": 2.57, "La–Al": 3.38}, "neighbours": {"La": "2 N at 2.57 Å (180° apart), 4 Mg at 3.38 Å, 4 Al at 3.38 Å and 4 La at 3.64 Å", "Mg": "2 N at 2.19 Å (180° apart) and 8 La at 3.38 Å", "Al": "8 La at 3.38 Å", "N": "2 Mg at 2.19 Å (180° apart) and 4 La at 2.57 Å [NMg₂La₄ octahedron]"}, "shortest_distances_of_other_pairs_Å": {"Mg–Al": 3.64}, "lowest_mixture_of_other_formulas": [{"formula": "La3AlN", "space_group": "Pm-3m", "share_of_atoms": 0.333, "formation_energy_eV_per_atom": -0.884, "structure_is_from": "the Materials Project"}, {"formula": "LaMg3", "space_group": "Fm-3m", "share_of_atoms": 0.267, "formation_energy_eV_per_atom": -0.152, "structure_is_from": "the Materials Project"}, {"formula": "La2AlN3", "space_group": "C2/c", "share_of_atoms": 0.267, "formation_energy_eV_per_atom": -1.583, "structure_is_by_analogy": true}, {"formula": "LaAl2", "space_group": "Fd-3m", "share_of_atoms": 0.133, "formation_energy_eV_per_atom": -0.541, "structure_is_from": "the Materials Project"}], "energy_above_that_mixture_meV_per_atom": 92}, "notes_on_the_results": {"notes": ["No lower state came from starting with parallel or opposed spins.", "It has no gap, as the valence and conduction bands overlap, by at least 0.68 eV."]}, "run_times": {"relaxation_and_ground_state": ["The learned potential PET-MAD, first guess at the structure, which DFT may not use (5 atoms): 14 s on 4 vCPUs (AMD EPYC).", "r²SCAN single point, 10 runs: from 3 s (5 atoms, 256 k-points, light settings) to 18 s (10 atoms, 128 k-points, spin-polarised, light settings) on 4 vCPUs, summing to 79 s.", "r²SCAN relaxation, 2 runs (5 atoms): 6 s (300 k-points, 4 steps) and 27 s (768 k-points, 5 steps) on 4 vCPUs.", "r²SCAN single point with band energies, 2 runs (5 atoms, 384 k-points): 5 s (bands at 12 k-points) and 18 s (bands at 193 k-points) on 4 vCPUs.", "r²SCAN single point with band energies (5 atoms, 384 k-points, bands at 548 k-points): 11 s on 16 vCPUs (Intel Xeon).", "Together these used 13 vCPU-minutes."]}}